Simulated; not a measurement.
{"formula": "SrMoMnP2", "space_group": "I-4m2", "property": "band gap", "method": {"name": "HSE06, without phonons or spin–orbit coupling", "program": "dft", "known_error": "In our tests HSE06 closed several narrow gaps, of up to 0.3 eV, and an optical one of 0.75 eV. A zero can also be false where the real crystal has a lower symmetry."}, "notes": ["The run keeps the crystal's symmetry, so it could miss a gap that needs orbitals or charges to order.", "The remaining notes are on the crystal's structure and ground state.", "r²SCAN can give a metal moments that are too large, or that the real one lacks, and can choose the wrong order."], "structure": {"cell": {"a": 3.939, "c": 12.418}, "sites": [["Sr", "2a", 0, 0, 0], ["Mo", "2c", 0, 0.5, 0.25], ["Mn", "2d", 0, 0.5, 0.75], ["P", "4e", 0, 0, 0.3606]], "relaxed_in": "r²SCAN", "starting_structure": "a calculated one from the Alexandria database"}, "values": {"band_gap_eV": 0.0}, "ground_state": {"method": "r²SCAN", "program": "dft", "energy_above_hull_meV_per_atom": 78, "band_gap_eV": 0.0, "magnetic_order": "ferromagnetic"}, "notes_on_the_results": {"notes": ["Neither spin has a gap at the Fermi level in HSE06."]}, "run_times": {"this_property": ["HSE06 single point with band energies (5 atoms, 147 k-points, bands at 8 k-points, spin-polarised): 39 s on 16 vCPUs (AMD EPYC).", "HSE06 single point (5 atoms, 147 k-points, spin-polarised): 46 s on 16 vCPUs (AMD EPYC).", "Together these used 23 vCPU-minutes."]}}